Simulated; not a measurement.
{"formula": "Ca3LaTi4O12", "space_group": "Pm", "property": "orbital make-up of the electronic states", "method": {"name": "r²SCAN+U (U = 1.4 eV on Ti), with Löwdin's projections of the states", "program": "our DFT code", "known_error": "In our tests on eleven compounds of Cr to Ni, VASP's U, which acts on other orbitals than our DFT code's, gave the d states 1 to 9 points more of the valence edge, in one made the lowest empty state another band's, and moved the d states' centre up by up to 0.4 eV and the anion's p down by up to 0.6 in the five where those were compared, while another choice of orbitals often changes a share by 10 to 60% of itself."}, "notes": ["Our DFT code projects the states on free atoms' orbitals, made orthogonal by Löwdin's method, and our own script averages over energy, so counts and shares are approximate.", "A shell's centre is the mean energy of the middle 80% of its filled states, over all its element's atoms, and its marks are the means around their 10% and 90% points. Its count includes its share of the bonds, so a formally empty shell has one too.", "What a shell has below the lowest energy that is counted, as in the 2s bands of N, O and F, is left out, so its count can be short.", "Energies are from the Fermi level, and states are counted down to −12 eV. A shell may have gaps between its marks, so its centre is a mean and needn't be a level. Weight in a distant band can pull a mark far out, and the centre too.", "The U lowers the filled states of the shell that it acts on and raises the empty ones, so these figures depend on its size.", "Densities of states are of both spins, and are converged to about 5%, except beside narrow peaks and in dips. Those at the Fermi level are averaged over about 0.1 eV, so beside a steep edge they take in its tail.", "The rest of the states lies in shells that aren't named, such as most elements' outer s, or in no orbital, as between the atoms. Most metals' empty p shells aren't projected on, so their neighbours' counts and shares take in part of that weight.", "The empty d shell of Ca is projected on for the shares, and not for the counts.", "The d shells of Ca and La are wide enough to take in part of the neighbours' states, so their weight in the filled states and at the Fermi level can be too high.", "The f shell of La is empty in the free atom, so its count is mixed in from other states, and its weight in the filled states and at the Fermi level depends much on the projection.", "The remaining notes are on the crystal's structure and ground state.", "r²SCAN+U can choose the wrong magnetic order, or give one to a crystal that really has none."], "caution": "The crystal's structure or ground state is in some doubt; see the notes after the results.", "values": {"filled_shells": {"La 5d": {"electrons_per_atom": 1.2, "centre_eV": -5.94, "lower_mark_eV": -7.3, "upper_mark_eV": -4.2}, "La 4f": {"electrons_per_atom": 0.2, "centre_eV": -4.81, "lower_mark_eV": -6.7, "upper_mark_eV": -3.1}, "Ti 3d": {"electrons_per_atom": 2.0, "centre_eV": -5.94, "lower_mark_eV": -7.2, "upper_mark_eV": -1.8}, "O 2p": {"electrons_per_atom": 5.0, "centre_eV": -5.34, "lower_mark_eV": -7.1, "upper_mark_eV": -3.8}}, "states_at_the_fermi_level_per_eV_per_atom": 0.15, "mean_states_per_eV_per_atom_in_ranges_from_the_fermi_level": {"−1.5 to 0 eV": 0.033, "−0.3 to 0 eV": 0.12, "0 to 0.3 eV": 0.24, "0 to 1.5 eV": 0.62}, "shares_at_the_fermi_level_percent": {"Ti 3d": 88, "O 2p": 8, "Ca 3d": 1, "La 4f": 1, "La 5d": 1, "the rest": 1}, "states_at_the_fermi_level_per_eV_per_atom_of_its_element": {"Ca 3d": 0.013, "La 5d": 0.025, "La 4f": 0.033, "Ti 3d": 0.67, "O 2p": 0.02}}, "structure": {"cell": {"a": 5.431, "b": 7.724, "c": 5.487, "beta": 90.09}, "sites": [["Ca", "1a", 0, 0, 0], ["Ca", "1a", 0.4853, 0, 0.506], ["Ca", "1b", 0.5007, 0.5, 0.5826], ["La", "1b", 0.9872, 0.5, 0.075], ["Ti", "2c", 0.4924, 0.2445, 0.0434], ["Ti", "2c", 0.9931, 0.2453, 0.5428], ["O", "1a", 0.5694, 0, 0.07], ["O", "1a", 0.916, 0, 0.5564], ["O", "1b", 0.068, 0.5, 0.5374], ["O", "1b", 0.429, 0.5, 0.0208], ["O", "2c", 0.2004, 0.213, 0.2517], ["O", "2c", 0.2804, 0.2083, 0.7567], ["O", "2c", 0.7036, 0.293, 0.3311], ["O", "2c", 0.7805, 0.2818, 0.8309]], "relaxed_in": "r²SCAN+U (U = 1.4 eV on Ti)", "starting_structure": "a guess, made by putting other elements into another crystal's structure, and relaxing or resizing it with learned potentials"}, "ground_state": {"method": "r²SCAN+U", "program": "our DFT code", "energy_above_hull_meV_per_atom": 0, "magnetic_order": "ferromagnetic"}, "notes_on_the_results": {"notes": ["Within 1.5 eV of the Fermi level the density of states, per eV and atom and averaged over about 0.1 eV, is highest (1.05) at +1.20 eV. Unaveraged, it is under 0.002, as in a gap or a very light band, from about −3.43 to −0.58 eV.", "The remaining notes are on the crystal's structure and ground state.", "The electrons with a U may settle in several states, and this is the lowest that a search found in this cell.", "The ground state's Fermi level lies about 0.6 eV above a gap of about 2.8 eV, with 1 electron between them for every 20 atoms.", "The crystal comes out as a metal with its U, which suits insulators: a U favours moments, and an order of charges or orbitals that would open a gap can be missed."]}, "run_times": {"this_property": ["Our DFT code, r²SCAN+U single point with density of states, 2 runs (20 atoms, 245 k-points, 1,296-point k-mesh for the density of states, spin-polarised): 4.2 to 6.0 min each on 16 vCPUs (AMD EPYC).", "Of these, the runs added for the analysis of the shells (methods run: r²SCAN+U) used 68 vCPU-minutes.", "Of these, the runs added for the analysis of the Fermi level (methods run: r²SCAN+U) used 97 vCPU-minutes.", "A calculation may also rest on runs that weren't added for it."]}}